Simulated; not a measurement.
{"formula": "Hf4C3N", "space_group": "Pm-3m", "property": "plasma frequency and Fermi velocity", "method": {"name": "r²SCAN", "program": "The DFT code and BoltzTraP2 26.3.1", "known_error": "In our tests on 28 metals, its plasma frequencies missed the measured ones by 13% in the median and were mostly too high, most of all in the magnets Fe and FeSn, at 1.7 and 2.6 times the measured."}, "notes": ["BoltzTraP2 interpolated the bands from 91 irreducible k-points. The sums over the Fermi surface are at 300 K, without spin–orbit coupling. The plasma frequency is Drude's, unscreened. All electrons are taken to have one mean free path λ, which isn't calculated. Correlations that make electrons heavier are left out."], "values": {"plasma_frequency_eV": 5.06, "rms_fermi_velocity_1e5_m_per_s": 8.7, "resistivity_times_mean_free_path_1e-16_ohm_m2": 16.8}, "structure": {"cell": {"a": 4.612}, "sites": [["Hf", "1a", 0, 0, 0], ["Hf", "3c", 0, 0.5, 0.5], ["C", "3d", 0.5, 0, 0], ["N", "1b", 0.5, 0.5, 0.5]], "relaxed_in": "r²SCAN", "starting_structure": "a calculated one from the Alexandria database"}, "ground_state": {"method": "r²SCAN", "program": "dft", "energy_above_hull_meV_per_atom": 2, "magnetic_order": "none"}, "run_times": {"this_property": ["r²SCAN single point with band energies, 2 runs (8 atoms, 500 k-points): 7 s (bands at 40 k-points) and 8 s (bands at 91 k-points) on 4 vCPUs (AMD EPYC).", "r²SCAN single point with band energies (8 atoms, 500 k-points, bands at 320 k-points): 8 s on 16 vCPUs (AMD EPYC).", "BoltzTraP2, band interpolation and Boltzmann transport, 2 runs (8 atoms): 7 s (3 bands, 40 irreducible k-points) and 9 s (4 bands, 91 irreducible k-points) on 4 vCPUs (AMD EPYC).", "Together these used 4.2 vCPU-minutes."]}}